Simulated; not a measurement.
{"formula": "SrSc2O4", "space_group": "Pnma", "property": "point defect", "of": {"defect": "Fe on Sc's site", "site": ["Sc", "4c", 0.0697, 0.25, 0.39]}, "method": {"name": "HSE06 supercell at one k-point, with the atoms held where r²SCAN left them after a search in PBEsol, and corrected for its size", "program": "VASP 6.6.1, with our DFT code for the band gap and the permittivities, and pydefect 0.10.1 for the correction", "known_error": "Twelve levels of V to Ni in five semiconductors, none an oxide or halide, lay 0.2 eV too near the valence band on average and up to 0.75."}, "notes": ["Only the nearest neighbours are listed, so longer bonds may be left out.", "The remaining notes are on the crystal's structure and ground state.", "The gap in r²SCAN is typically 20 to 30% too narrow, by our tests."], "caution": "Some of these results are doubtful; see the notes after them.", "structure": {"cell": {"a": 9.696, "b": 3.186, "c": 11.295}, "sites": [["Sr", "4c", 0.2447, 0.25, 0.1537], ["Sc", "4c", 0.0697, 0.25, 0.39], ["Sc", "4c", 0.0787, 0.25, 0.8939], ["O", "4c", 0.0745, 0.25, 0.5737], ["O", "4c", 0.2925, 0.25, 0.8403], ["O", "4c", 0.3835, 0.25, 0.5205], ["O", "4c", 0.4782, 0.25, 0.2834]], "relaxed_in": "r²SCAN", "starting_structure": "a calculated one from the Alexandria database"}, "values": {"host_band_gap_eV": 5.15, "stable_charges": [2, 1, 0, -1], "further_charges_may_be_stable": true, "transition_levels": [{"charges": "+2/+1", "above_valence_band_eV": 0.4, "below_conduction_band_eV": 4.76}, {"charges": "+1/0", "above_valence_band_eV": 0.64, "below_conduction_band_eV": 4.51}, {"charges": "0/-1", "above_valence_band_eV": 3.01, "below_conduction_band_eV": 2.15}]}, "ground_state": {"method": "r²SCAN", "program": "our DFT code", "energy_above_hull_meV_per_atom": 0, "magnetic_order": "none"}, "notes_on_the_results": {"notes": ["Charges from +3 to −3 were calculated, in a supercell of 84 atoms whose images lie 9.6 Å apart. There, at one mean-value k-point, away from Γ, VASP relaxed 41 defect structures with PBEsol, and then, with r²SCAN, the best at each charge that the defect held. A relaxation stops, often at its first step in the second functional, once it is predicted to gain under 4 meV more in the first or 8 meV in the second, and that gain is counted. One that runs out of steps may have up to 50 meV left. The size correction (after Kumagai and Oba) uses a static permittivity of 16 to 21 by axis. Of two sites it is on the one that is lowest at a charge of −1, by 0.17 eV in PBEsol. Its other charges were started only there, and on another site its levels may differ.", "VASP then ran HSE06 on seven of the defect's structures and on the perfect cell, with the atoms held. Those are the states that were stable in r²SCAN or might become so, with any other spin that lay lowest in PBEsol but that neither of the two could hold, and the hybrid hasn't tested any other charge. The valence-band top is the perfect cell's highest level, moved by r²SCAN's step from its k-point to the true top, and the gap of 5.2 eV is HSE06's by our DFT code.", "As the Fermi level rises through the gap, the defect's charge goes from +2 to +1, then 0, then −1. (+2/+1) lies 0.40 eV above the valence-band top and 4.76 eV below the conduction-band bottom. (+1/0) lies 0.64 eV above the valence-band top and 4.51 eV below the conduction-band bottom. (0/−1) lies 3.01 eV above the valence-band top and 2.15 eV below the conduction-band bottom.", "Counting from the valence-band top, the study from r²SCAN's energies, in the same gap, has (+2/+1) at 1.04 eV; (+1/0) at 1.31 eV; (0/−1) at 3.28 eV.", "At a charge of −1, with four unpaired electrons and 93% of the atoms' spin on one Fe, it has 6 O at 2.03 to 2.29 Å, where Sc had 6 O at 2.08 to 2.16 Å. At a charge of 0, with five unpaired electrons and 87% of the atoms' spin on one Fe, it has 6 O at 2.00 to 2.14 Å, where Sc had 6 O at 2.08 to 2.16 Å. At a charge of +1, with four unpaired electrons and 91% of the atoms' spin on one Fe, it has 6 O at 1.86 to 2.15 Å, where Sc had 6 O at 2.08 to 2.16 Å. At a charge of +2, with three unpaired electrons and 92% of the atoms' spin on one Fe, it has 6 O at 1.88 to 1.94 Å, where Sc had 6 O at 2.08 to 2.16 Å.", "In HSE06 some of the charge is in a band at a charge of +3, so that state is left out.", "At a charge of −3 the run of a structure that isn't among the stable ones in r²SCAN didn't finish soundly, and is left out.", "At a charge of −3 at least one starting structure didn't settle, or rearranged the whole cell, and is left out. Where Fe has a partly filled d or f shell, its levels are less sure, since its structures and spins come from semilocal functionals, and a hybrid too can misplace such a shell. At a charge of −3 a state with four unpaired electrons lay lowest in PBEsol, but had some of its charge in a band. So the one that was kept, with two unpaired electrons, may be an excited state, and that charge more stable than it seems.", "HSE06 often makes so wide a gap too narrow, by a few tenths of an eV or, in the widest, by over 2 eV, so levels may lie further from one edge or both than is given, and one just inside the true gap may be missed.", "The remaining notes are on the crystal's structure and ground state.", "Only estimates put some other structures of this formula higher, so one may still be lower. They rest partly on a stored DFT result in ABINIT's r²SCAN, shifted by a fit to the scale of our DFT code's r²SCAN, and partly on a structure that a learned potential relaxed, and DFT didn't."]}, "run_times": {"this_property": ["Our DFT code, r²SCAN single point (28 atoms, 24 k-points): 12 s on 4 vCPUs (AMD EPYC).", "Our DFT code, HSE06 single point with band energies (28 atoms, 24 k-points, bands at 1 k-point): 1.9 min on 16 vCPUs (AMD EPYC).", "Our DFT code, r²SCAN single point with band energies (28 atoms, 81 k-points, bands at 4 k-points): 7 s on 16 vCPUs (AMD EPYC).", "Our DFT code, r²SCAN DFPT Γ-point phonons, permittivity and Born charges with their ground state (28 atoms, 24 k-points, further k-points of its own for the field's response): 60 s on 16 vCPUs (AMD EPYC).", "pydefect, finite-size charge corrections, 48 runs: 2 to 4 s each on 4 vCPUs, summing to 2.0 min.", "Its runs, timed or not, include those on the perfect crystal, and the semilocal search for the defect's structures."]}}